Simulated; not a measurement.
{"formula": "TaV2WMo5", "space_group": "Cmc2_1", "property": "relaxed structure and formation energy", "method": {"name": "r²SCAN", "program": "dft", "known_error": "On alloys and other crystals with few anions or none in our tests, it missed measured formation enthalpies by 0.05 eV per atom and volumes by 1.5% on average. Its competing phases and elements may have used any of our builds. Put on one zero, their energies agreed within 0.13 meV per atom in nine of ten, but about one magnetic run in fifty ended in another state."}, "notes": ["A learned potential took the relaxation's first steps, and DFT finished it. No distortion of lower symmetry was looked for, except any that an order of spins or orbitals brings, so the crystal may be unstable against one.", "The values with spin–orbit coupling rest on a further run, with no atom moved. All the others leave it out.", "The hull is built from a list of measured and predicted phases of these elements, in the same method. Most of those were relaxed by a learned potential and then loosely by DFT, which in a few left the potential's cell as it was.", "In our tests the cohesive energies of 22 transition metals missed by 0.4 eV per atom on average, and a compound carries its elements' errors in proportion.", "The states at the Fermi level are averaged over about 0.1 eV.", "A label such as V1 counts that element's sites, in the structure's order.", "The formation energy is relative to bcc Ta, bcc V, bcc W and bcc Mo.", "Our list of phases has no other structure of this formula, so none was compared."], "structure": {"cell": {"a": 3.13, "b": 13.29, "c": 13.272}, "sites": [["Ta", "4a", 0, 0.0817, 0], ["V", "4a", 0, 0.4141, 0.0012], ["V", "4a", 0, 0.4169, 0.3321], ["W", "4a", 0, 0.2473, 0.5006], ["Mo", "4a", 0, 0.0818, 0.3356], ["Mo", "4a", 0, 0.0836, 0.6682], ["Mo", "4a", 0, 0.2496, 0.835], ["Mo", "4a", 0, 0.251, 0.1683], ["Mo", "4a", 0, 0.4181, 0.6703]], "relaxed_in": "r²SCAN", "before_relaxation": {"source": "a calculated one from the Alexandria database", "space_group": "Cmc2_1", "cell": {"a": 3.148, "b": 13.369, "c": 13.337}, "sites": [["Ta", "4a", 0, 0.0817, 0], ["V", "4a", 0, 0.4143, 0.0014], ["V", "4a", 0, 0.4168, 0.332], ["W", "4a", 0, 0.2474, 0.5008], ["Mo", "4a", 0, 0.0818, 0.3358], ["Mo", "4a", 0, 0.0837, 0.6685], ["Mo", "4a", 0, 0.2497, 0.835], ["Mo", "4a", 0, 0.2509, 0.1683], ["Mo", "4a", 0, 0.418, 0.6704]]}}, "values": {"formation_energy_eV_per_atom": -0.094, "energy_above_hull_meV_per_atom": 49, "cohesive_energy_eV_per_atom": 6.03, "band_gap_eV": 0.0, "states_at_fermi_level_per_eV_per_atom": 0.5, "unenhanced_sommerfeld_coefficient_mJ_per_K2_per_mol_of_atoms": 1.17, "density_g_per_cm3": 11.39, "volume_Å3_per_atom": 15.34, "magnetic_order": "none", "formation_energy_with_spin_orbit_eV_per_atom": -0.092, "band_gap_with_spin_orbit_eV": 0.0, "states_at_fermi_level_with_spin_orbit_per_eV_per_atom": 0.5, "dimensions_of_bonding": 3, "is_polar": true, "nearest_neighbours_Å": {"V–W": 2.66, "V–Mo": 2.68, "Mo–Mo": 2.69, "W–Mo": 2.7, "Ta–V": 2.72}, "neighbours": {"Ta": "4 V at 2.72 Å, 6 Mo at 2.75 to 3.17 Å, 2 W at 2.76 Å and 2 Ta at 3.13 Å", "V1": "2 W at 2.66 Å, 7 Mo (4 at 2.70 to 2.71 and 3 at 3.10 to 3.16 Å), 2 Ta at 2.72 Å and 3 V (2 at 3.13 and 1 at 3.18 Å)", "V2": "8 Mo (6 at 2.68 to 2.71 and 2 at 3.07 to 3.10 Å), 2 Ta at 2.72 Å, 3 V (2 at 3.13 and 1 at 3.18 Å) and 1 W at 3.18 Å", "W": "3 V (2 at 2.66 and 1 at 3.18 Å), 7 Mo (4 at 2.70 to 2.72 and 3 at 3.10 to 3.20 Å), 2 Ta at 2.76 Å and 2 W at 3.13 Å", "Mo1 and Mo2": "4 V at 2.68 to 2.71 Å, 8 Mo (4 at 2.69 to 2.73 and 4 at 3.12 to 3.16 Å), 1 Ta at 3.08 to 3.13 Å and 1 W at 3.10 to 3.11 Å", "Mo3": "2 W at 2.70 Å, 8 Mo (4 at 2.71 to 2.73 and 4 at 3.12 to 3.13 Å), 3 V (2 at 2.71 and 1 at 3.11 Å) and 1 Ta at 3.13 Å", "Mo4": "9 Mo (6 at 2.70 to 2.74 and 3 at 3.13 to 3.16 Å), 2 W at 2.72 Å, 2 V at 3.10 Å and 1 Ta at 3.17 Å", "Mo5": "9 Mo (6 at 2.69 to 2.74 and 3 at 3.13 Å), 2 Ta at 2.75 Å, 2 V at 3.07 and 3.16 Å and 1 W at 3.20 Å"}, "lowest_mixture_of_other_formulas": [{"formula": "VMo2", "space_group": "I4/mmm", "share_of_atoms": 0.556, "formation_energy_eV_per_atom": -0.131, "structure_is_from": "Alexandria"}, {"formula": "Ta2Mo3", "space_group": "I4/mmm", "share_of_atoms": 0.185, "formation_energy_eV_per_atom": -0.199, "structure_is_from": "Alexandria"}, {"formula": "VW3", "space_group": "Fm-3m", "share_of_atoms": 0.148, "formation_energy_eV_per_atom": -0.092, "structure_is_from": "the Materials Project"}, {"formula": "TaMo2", "space_group": "I4/mmm", "share_of_atoms": 0.111, "formation_energy_eV_per_atom": -0.182, "structure_is_from": "OQMD"}], "energy_above_that_mixture_meV_per_atom": 49}, "notes_on_the_results": {"notes": ["No lower state came from starting with parallel or opposed spins."]}, "run_times": {"relaxation_and_ground_state": ["The learned potential PET-OMat, first guess at the structure, which DFT may not use (18 atoms): 8 s on 4 vCPUs (Intel Xeon).", "r²SCAN single point, 2 runs (18 atoms): 45 s (160 k-points, light settings) and 75 s (48 k-points, spin-polarised) on 4 vCPUs (Intel Xeon).", "r²SCAN single point, 9 runs: from 28 s (18 atoms, 160 k-points, spin-polarised, light settings) to 3.0 min (36 atoms, 80 k-points, spin-polarised, light settings) on 16 vCPUs (Intel Xeon), summing to 9.6 min.", "r²SCAN relaxation (18 atoms, 160 k-points, 5 steps): 34 s on 16 vCPUs (Intel Xeon).", "r²SCAN single point with band energies (18 atoms, 225 k-points, bands at 147 k-points): 33 s on 16 vCPUs (Intel Xeon).", "r²SCAN single point with density of states (18 atoms, 96 k-points, 768-point k-mesh for the density of states): 41 s on 16 vCPUs (Intel Xeon).", "r²SCAN+SOC single point with density of states (18 atoms, 96 k-points, 768-point k-mesh for the density of states): 1.9 min on 16 vCPUs (Intel Xeon).", "Together these used 3.7 vCPU-hours."]}}